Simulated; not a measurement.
{"formula": "ScCrO2Br2", "space_group": "Pmm2", "property": "magnetic ground state among collinear orders", "method": {"name": "r²SCAN+U+rVV10 (U = 1 eV on Cr)", "program": "dft", "known_error": "On oxides and halides with a U in our tests, it told rightly whether a magnet has a net moment or is an antiferromagnet in 158 of 184, missed measured ordered moments by 0.3 μB on average, and gave an order to 10 of 11 that really have none. Its competing phases and elements may have used any of our builds. Put on one zero, their energies agreed within 0.13 meV per atom in nine of ten, but about one magnetic run in fifty ended in another state."}, "notes": ["The moments are spins alone, and a site's is that within a sphere whose radius is about 0.4 of its atom's shortest bond.", "A label such as Br1 counts that element's sites, in the structure's order.", "In our tests on oxides, the gap in r²SCAN with a U missed measured ones by 0.5 eV on average, and was about as often too wide as too narrow."], "caution": "Some of these results are doubtful; see the notes after them.", "values": {"magnetic_order": "ferromagnetic", "kind_of_order_is_decided_in_this_method": false, "net_moment_μB_per_formula_unit": 3.0, "magnetisation_T": 0.31, "site_moments_μB": {"Cr": 2.51, "Br1": -0.04}, "list_of_orders": [{"order": "spins opposed in none of the Cr–Cr pairs at 3.42 Å, none at 3.92 Å and all at 8.40 Å", "energy_meV_per_magnetic_atom": 0.0}, {"order": "spins opposed in none of the Cr–Cr pairs at 3.42 Å, none at 3.92 Å and half at 8.40 Å", "energy_meV_per_magnetic_atom": 0.0}, {"order": "parallel spins", "energy_meV_per_magnetic_atom": 0}, {"order": "spins opposed in half of the Cr–Cr pairs at 3.42 Å, none at 3.92 Å and none at 8.40 Å", "energy_meV_per_magnetic_atom": 2.2}, {"order": "spins opposed in none of the Cr–Cr pairs at 3.42 Å, all at 3.92 Å and none at 8.40 Å", "energy_meV_per_magnetic_atom": 22}]}, "structure": {"cell": {"a": 3.42, "b": 3.917, "c": 8.402}, "sites": [["Sc", "1a", 0, 0, 0], ["Cr", "1d", 0.5, 0.5, 0.2065], ["O", "1b", 0, 0.5, 0.0674], ["O", "1c", 0.5, 0, 0.1507], ["Br", "1b", 0, 0.5, 0.4215], ["Br", "1c", 0.5, 0, 0.7613]], "relaxed_in": "r²SCAN+U+rVV10 (U = 1 eV on Cr)", "starting_structure": "a calculated one from the Open Quantum Materials Database"}, "ground_state": {"method": "r²SCAN+U+rVV10", "program": "dft", "energy_above_hull_meV_per_atom": 58}, "notes_on_the_results": {"notes": ["By their coarse meshes of k-points, the list's energies can be several meV off.", "The magnetic order is undecided, since the lowest states are too close to rank with confidence. One of them has opposed spins and no net moment, and the values are for another. The pairs that O bridges at over 140° are Cr–O–Cr at 3.92 Å (153°).", "This is the lowest state found from 13 collinear starts. The list's distances and energies, per Cr, are from rougher runs with fewer k-points, on the structure relaxed from parallel spins. With the full k-points, and relaxed only where that promised a gain, the best other state lies within 0.1 meV per Cr of it. The gap depends on the order: in r²SCAN+U+rVV10 and on the same k-points, another state, with opposed spins and no net moment, has a gap that is 0.07 eV wider. In the rougher runs, an opposed order at +2.2 meV per Cr has a gap in r²SCAN+U+rVV10 that is 0.28 eV wider than parallel spins'. The list leaves out further states, from +2.2 up."]}}